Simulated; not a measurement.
{"formula": "MgSiO3", "space_group": "C2/c", "property": "point defect", "of": {"defect": "Si vacancy"}, "method": {"name": "r²SCAN supercell at one k-point, searched from several starting structures in PBEsol, corrected for its size, and set against HSE06's band edges", "program": "VASP 6.6.1, with our DFT code for the band edges and the permittivity, and pydefect 0.10.1 for the correction", "known_error": "This sort of defect wasn't checked systematically, but donors' levels deeper than 0.1 eV were 0.4 eV from measured ones on average, and anion vacancies' 0.6 eV, and localised holes were up to 0.8 eV too deep; formation energies were 0.5 eV off for Schottky and Frenkel pairs, nearly all in halides, and a like calculation of neutral oxygen vacancies was 0.8 eV off."}, "notes": ["Charges from +2 to −4 were calculated, in a supercell of 80 atoms whose images lie 9.6 Å apart. There, at one mean-value k-point, away from Γ, VASP relaxed 70 defect structures with PBEsol, and then, with r²SCAN, the best at each charge that the defect held. A relaxation stops, often at its first step in the second functional, once it is predicted to gain under 4 meV more in the first or 8 meV in the second, and that gain is counted. One that runs out of steps may have up to 50 meV left. The size correction (after Kumagai and Oba) uses a static permittivity of 6.1 to 8.3 by axis.", "At a charge of −2 or above, the vacancy's holes can bond the anions around it in many ways. So further starting structures brought those anions together, or moved one towards the empty site. The most promising new structures, if any, were also relaxed in r²SCAN, and count where it finds them clearly lower. A still lower one isn't ruled out.", "The remaining notes are on the crystal's structure and ground state.", "A real form can lie above another if it is made at high pressure or temperature. DFT can also misrank two forms, as r²SCAN puts rutile above anatase, and hcp Co above bcc.", "The gap in r²SCAN is typically 20 to 30% too narrow, by our tests."], "caution": "Some of these results are doubtful; see the notes after them.", "values": {"host_band_gap_eV": 6.64, "stable_charges": null, "transition_levels": [{"charges": "+2/+1", "above_valence_band_eV": 0.64, "below_conduction_band_eV": 6.0}, {"charges": "+1/0", "above_valence_band_eV": 1.52, "below_conduction_band_eV": 5.11}, {"charges": "0/-1", "above_valence_band_eV": 2.65, "below_conduction_band_eV": 3.99}, {"charges": "-1/-2", "above_valence_band_eV": null, "below_conduction_band_eV": null}, {"charges": "-2/-3", "above_valence_band_eV": null, "below_conduction_band_eV": null}, {"charges": "-3/-4", "above_valence_band_eV": 4.95, "below_conduction_band_eV": 1.68, "kind": "hole localised at the defect"}], "formation_energy_with_fermi_level_at_valence_band_top_eV": {"+2": 3.93, "+1": 4.57, "0": 6.09, "-1": 8.74, "-2": null, "-3": 15.34, "-4": 20.3}, "formation_energy_with_fermi_level_in_mid_gap_eV": null, "growth_for_these_energies": {"favours_the_defect": "most", "chemical_potentials_from_elements_at_0_K_eV": {"Si": -6.86}, "in_equilibrium_with": ["O₂ gas at 1000 K and 1 bar", "solid SiO₂ from the Materials Project"]}, "opposite_growth": {"chemical_potentials_from_elements_at_0_K_eV": {"Si": 0.0}, "in_equilibrium_with": ["elemental Si"], "adds_to_formation_energy_eV": 6.86}, "unpaired_electrons": {"+2": 0, "+1": 1, "0": 0, "-1": 1, "-2": 0, "-3": 1, "-4": 0}, "capture_of_a_carrier": {"charge_before": 0, "captures": "electron", "zero_phonon_line_eV": 3.99, "relaxation_energy_eV": 3.62, "mean_phonon_energy_meV": 73, "huang_rhys_factor": 49.3, "classical_barrier_to_nonradiative_capture_eV": 0.01, "emission_peak_if_radiative_eV": null, "emission_width_at_300_K_eV": null}}, "structure": {"cell": {"a": 9.39, "b": 8.818, "c": 4.993, "beta": 102.45}, "sites": [["Mg", "4e", 0, 0.0958, 0.25], ["Mg", "4e", 0, 0.7286, 0.25], ["Si", "8f", 0.2017, 0.4095, 0.2853], ["O", "8f", 0.1211, 0.2656, 0.1322], ["O", "8f", 0.1218, 0.0916, 0.6408], ["O", "8f", 0.1469, 0.4419, 0.5785]], "relaxed_in": "r²SCAN", "starting_structure": "a calculated one from the Materials Project"}, "ground_state": {"method": "r²SCAN", "program": "our DFT code", "energy_above_hull_meV_per_atom": 9, "magnetic_order": "none"}, "notes_on_the_results": {"notes": ["Aligned by the mean electrostatic potential, HSE06's valence-band top lies 0.88 eV below r²SCAN's, and its conduction-band bottom 0.20 eV above r²SCAN's, whose gap is 5.55 eV with the supercell's settings. Unless it is said below, a deep level stays put while those edges move, so its depth changes by that edge's shift.", "The charges' crossing (−1/−4) lies 3.85 eV above the valence-band top. At the level (−3/−4) the hole is localised on a single O (one with 2 Mg and 1 Si neighbours). Its energy is taken from the orbital that it empties, in the distorted cell with that orbital filled, since r²SCAN would spread it out, and moves with the valence-band top from r²SCAN to HSE06.", "At a charge of −4, one Si atom nearby moves 1.8 Å, to lie between two empty sites, and then has 6 O at 1.74 to 1.96 Å. At a charge of −1, with one unpaired electron and 72% of the atoms' spin on one O, one O atom nearby moves 1.4 Å, into the empty site, and then has 1 O at 1.37 Å. At a charge of 0, one O atom nearby moves 1.6 Å, into the empty site, and then has 2 O at 1.43 to 1.51 Å. At a charge of +1, with one unpaired electron and 74% of the atoms' spin on two O, one O atom nearby moves 1.7 Å, into the empty site, and then has 2 O at 1.37 to 1.54 Å. At a charge of +2, one O atom nearby moves 1.5 Å, into the empty site, and then has 2 O at 1.40 to 1.46 Å, while one other O atom moves 1.3 Å towards the site, and 4 atoms have between them formed 3 O–O bonds of 1.40 to 1.47 Å. At a charge of −3 the defect has the localised hole. 86% of its orbital is on one O, with 6% on another O nearby. The first O's bond to Si, of 1.74 Å, lengthens by 0.20 Å, and its 2 bonds to Mg, of 1.96 Å, lengthen by between 0.10 and 0.15 Å.", "At a charge of −2 it or the atoms near it can rearrange, but the best such structure that was found misses being stable by 0.73 eV where it comes nearest: one O atom nearby moves 1.6 Å, and then has 1 O at 1.50 Å and 1 Si at 1.81 Å.", "These energies put the crystal 2 meV per atom above its competing phases of other formulas, which is within the functional's error, so it is taken as level with them, which narrows the chemical potentials' range or fixes them.", "At a charge of 0 the defect can capture an electron from the conduction-band bottom, which frees 3.99 eV. The atoms then move, by 4.4 amu^½ Å in mass-weighted distance, and give 3.62 eV to phonons, so the emission peaks at 0.37 eV. Of that relaxation, 0.46 eV is the correction for the cell's size, mostly for the ions' polarisation beyond it. The motion and its forces are only those within the cell. By the forces that set off that motion, the phonons' mean energy is 73 meV, and so the Huang–Rhys factor is 49. That makes the band 1.21 eV wide at half its height in the cold, and 1.29 eV at 300 K. The two states' parabolas cross 0.01 eV up, which is the classical barrier to capture without light. Any error in HSE06's gap passes into these energies. Stiff modes rule the phonons' mean energy, so the Huang–Rhys factor is a lower bound. By these energies so much of what the capture frees goes to phonons that it would hardly give light, so its peak and width are only for information. In our tests in GaN, this method's emission peaks were 0.15 to 0.9 eV too low.", "The closed shell at a charge of −2 came out unstable beside a stable open one, from whose structure it wasn't started. So a lower form or spin of it may have been missed, and its energy and levels aren't settled. That charge may be the lowest in mid-gap, so the energy there isn't settled. By this method a hole also traps itself in the perfect crystal, by 0.91 eV, so no more than the rest of its depth binds it to the defect.", "These numbers aren't settled, and are only for information. The charges that came out stable are +2, +1, 0, −1, −3 and −4. With the Fermi level at the valence-band top, the formation energy came out at 12.77 eV at a charge of −2. Counted from the valence-band top, the runs put the level (−1/−3) at 3.30 eV. In mid-gap the formation energy came out at 5.39 eV.", "O₂ is taken as no richer than at 1000 K and 1 bar, and all else is at 0 K. With the Fermi level less than 1.56 eV below the conduction-band bottom its energy is below zero, so it would form until it had pushed the Fermi level back.", "The size correction reaches 5.6 eV, so the energy at a charge of −2 and −4 is less sure. The level (+2/+1) lies inside r²SCAN's own valence band, and would leave the gap if it moved with that edge to HSE06's. By this method, the last hole at a charge of +2 is bound hardly more deeply, if at all, than one that traps itself in the perfect crystal, which gains 0.91 eV with its self-interaction avoided. So it may belong or pass to the host, and that charge may not be stable. Only the nearest neighbours are listed, so longer bonds may be left out. HSE06 often makes so wide a gap too narrow, by a few tenths of an eV or, in the widest, by over 2 eV, so levels may lie further from one edge or both than is given, and one just inside the true gap may be missed. The edges' error also passes into the formation energies of charged states, and of those with a shallow or localised carrier.", "The remaining notes are on the crystal's structure and ground state.", "The crystal lies 9 meV per atom above another structure of this formula, a measured one (COD 1548551) in space group P2_1/c."]}, "run_times": {"this_property": ["Our DFT code, r²SCAN single point (20 atoms, 48 k-points): 9 s on 4 vCPUs (AMD EPYC).", "Our DFT code, HSE06 single point with band energies (20 atoms, 36 k-points, bands at 1 k-point): 38 s on 16 vCPUs (AMD EPYC).", "Our DFT code, r²SCAN single point with band energies (20 atoms, 90 k-points, bands at 4 k-points): 12 s on 4 vCPUs (AMD EPYC).", "Our DFT code, r²SCAN DFPT Γ-point phonons, permittivity and Born charges with their ground state (20 atoms, 48 k-points, further k-points of its own for the field's response): 43 s on 16 vCPUs (AMD EPYC).", "pydefect, finite-size charge corrections, 72 runs: 2 to 4 s each on 4 vCPUs, summing to 3.1 min.", "Its runs, timed or not, include those on the perfect crystal, and any on an element, but not those behind its hull of competing phases."]}}